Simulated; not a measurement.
{"formula": "C16H19IO3S", "space_group": "P-1", "property": "effective masses", "method": {"name": "r²SCAN+rVV10 without spin–orbit coupling or phonons, as the bare bands' conductivity masses, averaged over each edge's carriers at 300 K", "program": "The DFT code and BoltzTraP2 26.3.1", "known_error": "We have no test on crystals of molecules or on bands as narrow as its electrons', whose masses depend strongly on the functional, and whose real carriers often hop as small polarons."}, "notes": ["A carrier's mass is the harmonic mean over directions.", "The distance to the next band is the least at one k-point, among the states within 0.1 eV of the edge.", "Spin–orbit coupling on its heavy atoms can change the masses markedly.", "Values are capped at 50 mₑ. A heavier mass is only rough, and the interpolation's noise can make it far too light.", "Coordinates of k are in the reciprocal axes of the conventional cell.", "The remaining notes are on the crystal's structure and ground state.", "In a crystal of molecules, the gap in r²SCAN+rVV10 was typically 35 to 45% narrower than by G₀W₀ in our tests."], "values": {"electron_mass_mₑ": 3.1, "electron_masses_by_direction_mₑ": {"at 24° from a": 1.5, "at 16° from [1−10]": 3.1, "normal to the ab plane": "over 50"}, "electron_density_of_states_mass_mₑ": 3.2, "effective_density_of_conduction_states_at_300_K_per_cm3": 1.4e+20, "conduction_bottom_at": "zone-boundary point k = (0, 0, 0.5)", "distance_to_the_next_conduction_band_eV": 0.18, "hole_mass_mₑ": 3.0, "hole_masses_by_direction_mₑ": {"along b": 0.99, "at 5° from a": "over 50", "at 5° from the normal to the ab plane": "over 50"}, "hole_density_of_states_mass_mₑ": 6.5, "effective_density_of_valence_states_at_300_K_per_cm3": 4.1e+20, "valence_top_at": "zone-boundary point k = (0.5, 0, −0.5)", "distance_to_the_next_valence_band_eV": 0.37}, "structure": {"cell": {"a": 6.702, "b": 8.43, "c": 14.056, "alpha": 102.81, "beta": 99.87, "gamma": 90.95}, "sites": [["C", "2i", 0.0385, 0.213, 0.4225], ["C", "2i", 0.0542, 0.3589, 0.8017], ["C", "2i", 0.0758, 0.2618, 0.1061], ["C", "2i", 0.0873, 0.7506, 0.0906], ["C", "2i", 0.0878, 0.0347, 0.3894], ["C", "2i", 0.0995, 0.3299, 0.9556], ["C", "2i", 0.1134, 0.7302, 0.1911], ["C", "2i", 0.1128, 0.8181, 0.9384], ["C", "2i", 0.12, 0.4211, 0.7215], ["C", "2i", 0.1895, 0.3388, 0.0532], ["C", "2i", 0.1986, 0.8271, 0.0365], ["C", "2i", 0.2281, 0.3192, 0.477], ["C", "2i", 0.254, 0.0223, 0.3267], ["C", "2i", 0.3935, 0.4216, 0.0965], ["C", "2i", 0.3944, 0.3034, 0.4144], ["C", "2i", 0.4455, 0.1258, 0.3824], ["H", "2i", 0.0287, 0.7427, 0.6428], ["H", "2i", 0.0042, 0.3924, 0.6549], ["H", "2i", 0.0486, 0.0394, 0.652], ["H", "2i", 0.0769, 0.7787, 0.5303], ["H", "2i", 0.1364, 0.2659, 0.1833], ["H", "2i", 0.1429, 0.9861, 0.4545], ["H", "2i", 0.1509, 0.5532, 0.7453], ["H", "2i", 0.1901, 0.4466, 0.498], ["H", "2i", 0.1989, 0.0594, 0.2571], ["H", "2i", 0.2618, 0.3674, 0.7064], ["H", "2i", 0.2871, 0.2817, 0.5458], ["H", "2i", 0.3443, 0.8899, 0.0695], ["H", "2i", 0.3462, 0.3532, 0.3487], ["H", "2i", 0.4015, 0.5458, 0.086], ["H", "2i", 0.4315, 0.4262, 0.1757], ["H", "2i", 0.4382, 0.885, 0.6639], ["H", "2i", 0.4685, 0.6255, 0.5437], ["H", "2i", 0.5104, 0.3569, 0.0606], ["H", "2i", 0.507, 0.0817, 0.4486], ["O", "2i", 0.1839, 0.396, 0.8901], ["O", "2i", 0.3262, 0.7318, 0.3655], ["O", "2i", 0.4934, 0.8181, 0.2387], ["S", "2i", 0.3161, 0.8144, 0.2849], ["I", "2i", 0.2729, 0.9331, 0.8535]], "relaxed_in": "r²SCAN+rVV10", "starting_structure": "a measured one from the Crystallography Open Database"}, "ground_state": {"method": "r²SCAN+rVV10", "program": "dft", "energy_above_hull_meV_per_atom": 161, "magnetic_order": "none"}, "notes_on_the_results": {"notes": ["Electrons, whose edge lies at the zone-boundary point k = (0, 0, 0.5): 1.51 mₑ at 24° from a, 3.15 at 16° from [1−10] and 190 normal to the ab plane, with a harmonic mean of 3.05. Their density-of-states mass, with all bands and valleys, is 3.19 mₑ. At the edge's own wavevector, the next band lies 0.43 eV higher. Among the states within 0.1 eV of the edge, that vertical distance falls to about 0.18 eV.", "The valence band comes within 0.02 eV of its top at the zone-boundary point k = (0, 0, 0.5) too.", "Holes, whose edge lies at the zone-boundary point k = (0.5, 0, −0.5): 0.99 mₑ along b, 460 at 5° from a and 1600 at 5° from the normal to the ab plane, with a harmonic mean of 2.96. Their band comes within 0.02 eV of that edge at the zone-boundary point k = (0, 0, 0.5), where the gap counts as direct. Their density-of-states mass, with all bands and valleys, is 6.48 mₑ. At the edge's own wavevector, the next band lies 0.64 eV lower. Among the states within 0.1 eV of the edge, that vertical distance falls to about 0.37 eV."]}, "run_times": {"this_property": ["r²SCAN+rVV10 single point with band energies, 5 runs (80 atoms, 18 k-points): from 17 s (bands at 46 k-points) to 2.9 min (bands at 301 k-points) on 16 vCPUs, summing to 9.7 min.", "BoltzTraP2, band interpolation and Boltzmann transport (80 atoms, 4 bands, 573 irreducible k-points): 4 s on 4 vCPUs (Intel Xeon).", "Together these used 2.6 vCPU-hours."]}}